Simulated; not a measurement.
{"formula": "Cu6AuZn12", "space_group": "R-3", "property": "Mössbauer parameters", "of": {"nucleus": "197Au"}, "method": {"name": "r²SCAN", "program": "dft", "known_error": "Those of linear gold(I) were 11 to 38% too small, and those of square-planar gold(III) up to 1.9 mm/s off, most of all where the measured one is near zero."}, "notes": ["Spin–orbit coupling is left out, which can move the gradients at and beside Au. In our tests it moved some heavy elements' by next to nothing, and Bi's in Bi₂Se₃ by over half.", "The line was fitted to shifts from −1.47 to +2.45 mm/s, so one outside that range may be further off."], "structure": {"cell": {"a": 11.554, "c": 6.484}, "sites": [["Cu", "18f", 0.0337, 0.2787, 0.3289], ["Au", "3a", 0, 0, 0], ["Zn", "18f", 0.0132, 0.1435, 0.6601], ["Zn", "18f", 0.0633, 0.5597, 0.6713]], "relaxed_in": "r²SCAN", "starting_structure": "a calculated one from the Alexandria database"}, "values": {"sites": {"Au": {"isomer_shift_mm_per_s": null, "quadrupole_splitting_mm_per_s": 0.23, "Vzz_1e21_V_per_m2": 2.12, "asymmetry": 0, "Vzz_axis": "along c"}}}, "ground_state": {"method": "r²SCAN", "program": "dft", "energy_above_hull_meV_per_atom": 49, "magnetic_order": "none"}, "notes_on_the_results": {"notes": ["The parameters are for atoms at rest. Velocities are for the γ ray of 77.3 keV. The splitting has the sign of eQVzz, for the ground level's tabulated quadrupole moment Q of +547 mb (Stone, IAEA, INDC(NDS)-0833, 2021).", "At Au the isomer shift comes out as +2.68 mm/s.", "At Au, a coarser mesh of k-points changes the quadrupole splitting by 0.04 mm/s.", "By Löwdin's projections in the DFT code, Au's d orbitals hold 9.76 electrons, and dxy + dx²−y² − (dxz + dyz)/2 − dz² is 0.00, with z along the axis of Vzz. These counts move charge from anions to cations, so they compare only between sites with like neighbours, and to about 0.03 electron. A positive imbalance makes Vzz more positive, but uneven p orbitals, which aren't counted, often outweigh it.", "The isomer shift is against a source in Pt, from the density at the nucleus by a straight line that is fitted to the measured shifts of 12 sites. It misses those by nearly a fifth of their range, so the shift isn't given as a value."]}, "run_times": {"this_property": ["r²SCAN single point with electric field gradients (19 atoms, 864 k-points): 54 s on 16 vCPUs (Intel Xeon).", "r²SCAN single point with electric field gradients on a coarser k-mesh as a check (19 atoms, 392 k-points): 97 s on 4 vCPUs (Intel Xeon).", "r²SCAN single point (19 atoms, 392 k-points): 38 s on 16 vCPUs (Intel Xeon).", "Together these used 31 vCPU-minutes."]}}